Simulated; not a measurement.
{"material": "Fm-3m Ir₂P(100) on P6₃/mmc Ru(10-10)", "family": "joints between two conductors", "design": {"substrate": "Ru", "film": "Ir2P", "fit": 1}, "method": "One abrupt interface between two stoichiometric slabs in vacuum, at 0 K, with the film strained to the substrate. Indices are on the axes of each space group's standard setting. Each crystal was relaxed beforehand in r²SCAN+rVV10 in VASP. The learned potential PET-MAD ranked its faces and endings, and with D3 chose the arrangement, and but for magnetic metals and some other magnets set the film's thinning and inner displacements and each slab's far face, which DFT holds as they are. r²SCAN+rVV10 in our DFT code (PAW, 480 eV, dipole correction) relaxed up to 6 Å on each side of the interface, and the same atoms of each slab alone, for up to three pairs of endings. The values are those of the pair with the highest work of separation less the cost of its two cuts, which is the potential's less what the bare slabs gain in DFT.", "check_against_measurements": {"summary": "The works were compared with published values for 30 pairs. The 6 pairs of solid elements, whose values rest on estimated surface energies, were 0.27 J/m² off (root mean square), but the 24 of a metal on a carbide, nitride or boride, mostly measured as liquid drops and then raised by 28% (the median by which the solid metals' calculated surface energies exceed their liquids' measured surface tensions), were 1.3 J/m² too high on average, and their differences hardly beat predicting none (1.15 against 1.26 J/m²). The work functions of 41 faces, nearly all of elements, were 0.31 eV off, and 0.11 eV too low on average. Works between other compounds, and the distance, are unchecked. About a fifth of the library was added after this comparison: most of its magnets, ordered alloys and semimetals, every crystal of over 24 atoms, and those with Pr, Nd or a noble gas.", "properties": {"work of separation": {"bar": "missed, with an error in a change of 1.18 J/m², against a bar of 0.45 and 1.44 for predicting no change", "least_change_taken_as_resolved": "1.45 J/m²"}, "contact potential": {"bar": "missed, with an error in a change of 0.41 eV, against a bar of 0.30 and 0.82 for predicting no change", "least_change_taken_as_resolved": "0.45 eV"}}}, "warnings": ["Nothing tests how far the two crystals would react in time, or whether this interface could be grown. Other faces, endings or oxygen contents can give very different values."], "substrate": {"formula": "Ru", "space_group": "P6_3/mmc", "lattice_lengths_A": [2.699, 2.699, 4.267], "face": "(10-10)", "cells_in_the_ending": 1, "outer_planes_before_relaxing": "Ru, Ru at 0.8 Å, Ru at 2.3 Å", "bare_work_function_eV": 4.86}, "film": {"formula": "Ir2P", "space_group": "Fm-3m", "lattice_lengths_A": [5.531, 5.531, 5.531], "face": "(100)", "cells_in_the_ending": 1, "outer_planes_before_relaxing": "Ir₂, P at 1.4 Å, Ir₂ at 2.8 Å", "on_the_relaxed_bare_face": "each element's outermost atom lies at a depth of 0.0 Å for Ir and 1.1 Å for P", "note": "The lattice lengths are the unstrained crystal's, and the bare levels the strained film's.", "bare_work_function_eV": 5.36}, "fit": "3 cells of Ir₂P(100) on 4 of Ru(10-10), with [001] along [1-210], in 46.1 Å² and 85 atoms; the film is strained by +2.9% and −2.4% in the plane and +0.1% along its normal", "values": {"work_of_separation_J_per_m2": 5.59, "shortest_distance_across_A": 2.54, "contact_potential_eV": 0.5}, "standard_errors": {}, "definitions": {"work_of_separation_J_per_m2": "The energy to part the interface into two relaxed slabs, with the film still strained.", "shortest_distance_across_A": "The shortest distance between an atom of the substrate and one of the film.", "contact_potential_eV": "The film's work function less the substrate's, on the bare faces that join."}, "search": ["the learned potential PET-MAD, with D3's dispersion, relaxed 32 placings of 2 pairs of endings, and has a work of separation of 5.85 J/m² for this one", "Ru ends, before relaxing and in one cell of its face, in Ru, Ru at 0.8 Å, Ru at 2.3 Å", "Ir₂P ends, before relaxing and in one cell of its face, in Ir₂, P at 1.4 Å, Ir₂ at 2.8 Å"], "other_endings": [], "bonding": "shortest distance across 2.54 Å (Ir–Ru, the film's atom first); contacts within 1.17 times their covalent radii and 0.7 Å of both atoms' shortest: Ir–Ru 47.8 per nm² at 2.54–3.00 Å", "structure": {"cell_A": [[-5.398, 0.0, 0.0], [-2.699, -8.534, 0.0], [0.0, 0.0, 38.4]], "symbols": "Ru Ru Ru Ru Ru Ru Ru Ru Ru Ru Ru Ru Ru Ru Ru Ru Ru Ru Ru Ru Ru Ru Ru Ru Ru Ru Ru Ru Ru Ru Ru Ru Ru Ru Ru Ru Ru Ru Ru Ru P Ir Ir P Ir Ir P Ir Ir P Ir Ir P Ir Ir P Ir Ir P Ir Ir P Ir Ir P Ir Ir P Ir Ir P Ir Ir P Ir Ir P Ir Ir P Ir Ir P Ir Ir", "substrate_atoms": 40, "positions_from_the_learned_potential_A": [[-2.7, -1.07, 7.14], [-4.05, -3.2, 7.81], [-4.05, -1.07, 9.33], [-5.4, -3.2, 10.1], [-2.7, -1.07, 11.68], [-4.05, -3.18, 12.45], [-4.05, -1.07, 14.08], [-5.4, -3.18, 14.78], [-2.69, -1.07, 16.45], [-4.04, -3.34, 17.05], [-5.4, -1.07, 7.14], [-1.35, -3.2, 7.81], [-1.35, -1.07, 9.33], [-2.7, -3.2, 10.1], [-5.4, -1.07, 11.68], [-1.35, -3.19, 12.45], [-1.35, -1.07, 14.08], [-2.69, -3.18, 14.78], [-5.4, -1.07, 16.45], [-1.35, -3.36, 17.11], [-2.7, -5.34, 7.14], [-4.05, -7.47, 7.81], [-4.05, -5.34, 9.33], [-5.4, -7.47, 10.1], [-2.7, -5.33, 11.68], [-4.05, -7.48, 12.45], [-4.05, -5.33, 13.97], [-5.39, -7.49, 14.78], [-2.7, -5.34, 16.16], [-4.05, -7.31, 17.11], [-5.4, -5.34, 7.14], [-6.75, -7.47, 7.81], [-6.75, -5.34, 9.33], [-2.7, -7.47, 10.1], [-5.4, -5.33, 11.68], [-6.75, -7.48, 12.45], [-6.74, -5.34, 13.97], [-2.7, -7.49, 14.78], [-5.4, -5.33, 16.16], [-6.75, -7.33, 17.05], [-4.04, -3.92, 31.26], [-5.39, -5.34, 30.01], [-5.39, -2.5, 30.01], [-4.04, -1.07, 28.63], [-5.39, -2.49, 27.25], [-2.69, -2.5, 27.25], [-4.04, -3.92, 25.88], [-2.69, -2.49, 24.5], [-5.39, -2.49, 24.5], [-4.04, -1.07, 23.14], [-5.38, -2.52, 21.77], [-5.39, -5.34, 21.68], [-4.05, -3.98, 20.26], [-2.7, -2.41, 19.06], [-5.39, -2.41, 19.05], [-6.74, -6.76, 31.26], [-2.69, -8.18, 30.01], [-2.69, -5.34, 30.01], [-1.34, -3.92, 28.63], [-2.69, -5.34, 27.25], [-5.39, -5.34, 27.25], [-6.74, -6.76, 25.88], [-5.39, -5.34, 24.5], [-2.69, -5.34, 24.5], [-1.34, -3.93, 23.11], [-2.7, -5.34, 21.68], [-2.68, -8.16, 21.77], [-6.74, -6.7, 20.26], [-5.39, -5.35, 18.79], [-2.7, -5.34, 18.79], [-1.34, -1.07, 31.26], [-2.69, -2.5, 30.01], [-5.39, -8.18, 30.01], [-4.04, -6.76, 28.63], [-5.39, -8.18, 27.25], [-2.69, -8.18, 27.25], [-1.34, -1.07, 25.88], [-2.69, -8.18, 24.5], [-5.39, -8.18, 24.5], [-4.04, -6.75, 23.11], [-5.41, -8.16, 21.77], [-2.71, -2.52, 21.77], [-1.35, -1.07, 20.53], [-2.69, -8.28, 19.05], [-5.4, -8.28, 19.05]], "relaxed_positions_A": [[-2.7, -1.07, 7.14], [-4.05, -3.2, 7.81], [-4.05, -1.07, 9.33], [-5.4, -3.2, 10.1], [-2.7, -1.07, 11.68], [-4.05, -3.19, 12.45], [-4.05, -1.07, 14.08], [-5.4, -3.19, 14.78], [-2.7, -1.07, 16.43], [-4.04, -3.32, 17.07], [-5.4, -1.07, 7.14], [-1.35, -3.2, 7.81], [-1.35, -1.07, 9.33], [-2.7, -3.2, 10.1], [-5.4, -1.07, 11.68], [-1.35, -3.19, 12.45], [-1.35, -1.07, 14.1], [-2.7, -3.19, 14.78], [-5.4, -1.07, 16.43], [-1.36, -3.32, 17.12], [-2.7, -5.34, 7.14], [-4.05, -7.47, 7.81], [-4.05, -5.34, 9.33], [-5.4, -7.47, 10.1], [-2.7, -5.33, 11.68], [-4.05, -7.48, 12.45], [-4.05, -5.33, 13.99], [-5.39, -7.48, 14.78], [-2.7, -5.34, 16.2], [-4.05, -7.35, 17.13], [-5.4, -5.34, 7.14], [-6.75, -7.47, 7.81], [-6.75, -5.34, 9.33], [-2.7, -7.47, 10.1], [-5.4, -5.33, 11.68], [-6.75, -7.48, 12.45], [-6.75, -5.34, 13.99], [-2.7, -7.48, 14.78], [-5.4, -5.33, 16.2], [-6.74, -7.34, 17.07], [-4.05, -3.92, 31.29], [-5.39, -5.34, 30.04], [-5.39, -2.5, 30.04], [-4.04, -1.07, 28.66], [-5.39, -2.5, 27.28], [-2.7, -2.5, 27.28], [-4.05, -3.92, 25.91], [-2.7, -2.5, 24.53], [-5.4, -2.5, 24.53], [-4.05, -1.07, 23.16], [-5.38, -2.52, 21.8], [-5.4, -5.34, 21.71], [-4.05, -3.96, 20.29], [-2.7, -2.41, 19.08], [-5.4, -2.42, 19.08], [-6.75, -6.76, 31.29], [-2.69, -8.19, 30.04], [-2.7, -5.34, 30.04], [-1.35, -3.92, 28.66], [-2.7, -5.34, 27.28], [-5.4, -5.34, 27.28], [-6.75, -6.76, 25.91], [-5.4, -5.34, 24.53], [-2.7, -5.34, 24.53], [-1.35, -3.94, 23.14], [-2.7, -5.34, 21.7], [-2.69, -8.16, 21.8], [-6.75, -6.72, 20.29], [-5.4, -5.35, 18.82], [-2.7, -5.33, 18.8], [-1.35, -1.08, 31.29], [-2.69, -2.5, 30.04], [-5.39, -8.19, 30.04], [-4.04, -6.76, 28.66], [-5.39, -8.19, 27.28], [-2.7, -8.19, 27.28], [-1.35, -1.07, 25.91], [-2.7, -8.18, 24.53], [-5.4, -8.18, 24.53], [-4.05, -6.74, 23.14], [-5.41, -8.16, 21.8], [-2.71, -2.52, 21.8], [-1.35, -1.07, 20.53], [-2.69, -8.26, 19.07], [-5.4, -8.27, 19.08]], "largest_force_eV_per_A": 0.035}, "run_times": ["structure search with the learned potential PET-MAD and D3 (85 atoms): 113 s on 16 vCPUs (AMD EPYC).", "r²SCAN+rVV10 relaxation of a slab in our DFT code, 3 runs (40 to 85 atoms): 31 to 158 s each on 16 vCPUs (AMD EPYC).", "r²SCAN+rVV10 single point of a slab in our DFT code, 3 runs (40 to 85 atoms): 19 to 139 s each on 16 vCPUs (AMD EPYC)."]}